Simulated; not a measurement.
{"property": "adsorption energy", "adsorbate": "HI", "adsorbate_name": "hydrogen iodide", "adsorbate_formula": "HI", "surface": "bare cubic TaN(100), distorted", "series": ["Adsorption of the hydrogen halides on bare cubic TaN(100), distorted, changing the halogen"], "definition": "The energy of the slab with one adsorbate, less those of the relaxed clean slab and the free adsorbate, so that a negative one means binding. It has no zero-point, thermal or spin–orbit term.", "method": "Plane-wave PAW DFT, with a dipole correction and Gaussian smearing of 0.2 eV, extrapolated to none. r²SCAN+rVV10 relaxed the slabs at a cutoff of 570 eV with a Γ-centred 3×3 mesh. rev-vdW-DF2, vdW-DF2 and RPBE each relaxed the lowest structure and its references again, with no search of its own (so a looser form may be lower in it) and with the slab scaled to its own lattice, at 510 eV (570 for vdW-DF2). The free adsorbate is in a box, at Γ with 0.01 eV of smearing. The DFT code's cutoffs are the middle of a smooth edge, and its single points have its search for lower electronic states. The slab's runs have no spin.", "slab": "The slab was cut from the bulk crystal, with 3 atomic layers. The lowest is held at the bulk's places. The best arrangements from annealing with the learned potential PET-MAD-S were at most 0.01 eV lower in DFT. Its cell has 48 Ta and 48 N, and one adsorbate on one side, which is 0.65 per nm².", "search": "The learned potential PET-MAD with D3 and another learned potential proposed poses from 208 starts and 24 further moves. DFT took a few steps in 13 trials, and went on to relax 7. The search was for the whole molecule, and didn't look for its reactions, whose products may lie much lower. Starts were put in contact, so a barrier may lie between the gas and a structure here.", "known_errors": "Against 5 measured energies of small molecules on RuO₂, IrO₂ and TiN, r²SCAN+rVV10 failed our check. It missed them by 0.47 eV on average (41% of their mean), mostly binding too strongly. The other methods' errors in the energies were 31% in rev-vdW-DF2, 17% in vdW-DF2 and 36% in RPBE. None of those adsorbates had I. Against the RPA on its own structures, on Cu, Ru, Mo and TiN, r²SCAN+rVV10 bound molecules more strongly by 0.42 eV on average (44%, in 38 cases), and atoms and radicals by 0.45 eV (12%, in 17). rev-vdW-DF2 did so by 21% and 13%. In 70 random cases, two searches that were at least as thorough as this one differed by over 0.05 eV in five (by up to 1.2 eV, or about 50%), and in a sixth only one of them found a minimum with the molecule whole. So a lower structure is missed in a few per cent or more. In 25 cases, 1.3 to 2 times the area moved the energy by 0.02 eV on average (1%), and 0.19 at most. On ten metallic faces two more held layers moved CO's and O's energies by 0.06 eV on average (2%), and by 0.13 at most. ", "notes": ["Real cubic TaN has vacancies. This perfect, thin slab distorts, which lifts one top N in four and lowers the energy by about 0.17 eV for each top Ta. That pattern is this cell's, not a measured one, and an adsorbate can change it.", "The energies here count from a higher, metastable form."], "doubts": ["Some of these results are doubtful; see the notes after them."], "adsorption_energy_eV": {"r²SCAN+rVV10": -0.56, "rev-vdW-DF2": null, "vdW-DF2": -0.35, "RPBE": -0.05}, "why_null": {"rev-vdW-DF2": "It didn't keep this form in that functional. It is split into I (bonded to the surface's Ta) and H (bonded to the surface's Ta). Within the adsorbate 1 I–H bond opened."}, "agreement": "The 3 functionals agree on the sign. They span 0.51 eV, or 91% of r²SCAN+rVV10's value.", "lower_product_from_another_start": {"about": "So in r²SCAN+rVV10 the whole adsorbate is at best metastable. The barrier to this wasn't calculated and may be high, and other products may lie lower.", "binding": "It is split into I (bonded to the surface's Ta) and H (bonded to the surface's Ta). Within the adsorbate 1 I–H bond opened.", "energy_from_the_same_zero_eV": {"r²SCAN+rVV10": -3.07, "rev-vdW-DF2": -2.67, "vdW-DF2": -2.54, "RPBE": -2.14}}, "in_r²SCAN+rVV10": {"geometry": {"about": "A bond here is a distance within 0.4 Å of the sum of two covalent radii, or 0.3 Å with H.", "binding": "Its I is bonded to 1 Ta of the surface.", "bonds_to_the_surface": {"adsorbate I to surface Ta (which had 5 N among its neighbours)": {"ang": [3.03], "bond_index_ICOBI": [0.32]}}, "height_of_its_lowest_I_over_the_outermost_N_ang": 2.35, "its_most_changed_bonds_free_and_adsorbed_ang": {"I–H": [[1.612, 1.637]]}, "largest_move_in_the_slab_but_for_H_ang": {"Ta": 0.05}, "shortest_distance_to_its_periodic_images_ang": 11.3}, "parts_of_the_energy_eV": {"straining_the_slab": 0.05, "straining_the_adsorbate": 0.01, "joining_the_two_in_those_shapes": -0.62}, "rVV10's_term_within_the_whole_eV": -0.25, "bader_charges_e": {"net_on_the_adsorbate's_atoms": 0.02, "at_its_closest_bonds_before_and_after": {"adsorbate I": [0.06, 0.08], "surface Ta (which had 5 N among its neighbours)": [1.81, 1.81]}}, "dipole_of_the_free_adsorbate_debye": 0.48, "work_function_clean_and_covered_eV": [3.35, 3.13], "d_band_centre_of_the_clean_site_from_the_fermi_level_eV": {"Ta": 0.54}, "vibrations": {"about": "Harmonic and unscaled. The slab is fixed but for atoms bonded to the adsorbate (unless 6.5 or more times as heavy as their partner), so some modes are partly the slab's. The zero-point change is with all of it fixed. The adsorbed list has only modes with over 12% of their kinetic energy on the adsorbate. Modes against the surface are rough, and those under 100 cm⁻¹ aren't listed.", "free_per_cm": [2319], "adsorbed_per_cm": [2068, 340, 107], "change_of_zero_point_energy_on_adsorption_eV": 0.02}, "other_relaxed_structures": [{"binding": "Its I is bonded to 1 Ta of the surface.", "closest_bonds": ["adsorbate I to surface Ta (which had 5 N among its neighbours), 3.00 Å"], "energy_from_the_same_zero_eV": -0.52}], "structure": {"about": "In Å, from the slab's nearest atom, with z along the outward normal.", "cell_ang": [[12.409, 0.0, 0.0], [0.0, 12.409, 0.0], [0.0, 0.0, 22.0]], "adsorbate": ["I -0.21 -0.09 3.02", "H -1.38 -1.21 3.25"], "nearest_atoms_of_the_slab": ["Ta 0.00 0.00 0.00", "N -1.62 -1.61 0.11", "N 1.46 1.53 0.66", "N 1.51 -1.61 0.27", "N -1.69 1.52 0.09", "Ta -3.33 -0.12 -0.04", "Ta 0.03 -3.25 -0.03", "Ta -3.32 -3.07 -0.03", "N -4.72 -1.59 0.66", "Ta 0.04 2.98 -0.03"]}}, "as_the_other_functionals_relaxed_it": {"vdW-DF2": {"lattice_longer_by_percent": 2.9, "bond_from_its_I_to_Ta_ang": 3.25, "note": "Relaxed again without the adsorbate, its slab ended 0.05 eV below its first form in this functional, and its energies count from that lower one."}, "RPBE": {"lattice_longer_by_percent": 1.2, "binding": "No atom of it is within bonding distance of the surface, and it has no ordinary hydrogen bond.", "distance_from_its_I_to_N_ang": 3.78}}, "orbital_levels_from_the_vacuum_eV": {"about": "An empty level within 1.2 eV of the vacuum is left out.", "r²SCAN+rVV10": {"free_adsorbate": {"highest_filled": -7.08, "lowest_empty": -1.46}}}, "notes_on_the_results": {"doubts": ["In RPBE, the DFT code gave the warning density_in_vacuum for the slab with the adsorbate."]}, "runs_below": "They are those on the slab with its adsorbate, and any that ran out of memory. The references' had like inputs, and are left out with their warnings. The first steps were stopped after six on purpose, which the DFT code can call a failure.", "run_times": ["run in the DFT code that needed more memory, 22 runs: 135 to 728 s each on 8 vCPUs (AMD EPYC, Intel Xeon).", "relaxations with a learned potential, and not DFT (98 atoms): 24 s on one shared H100.", "search for poses with the learned potential PET-MAD-S 1.6.0 and D3 (98 atoms): 538 s on 16 vCPUs (Intel Xeon).", "r²SCAN+rVV10 first steps from several poses in the DFT code, 4 runs (98 atoms): 687 to 2,312 s each on 16 vCPUs (AMD EPYC, Intel Xeon).", "r²SCAN+rVV10 relaxation, 6 runs (98 atoms): 577 to 1,977 s each on 16 vCPUs (AMD EPYC, Intel Xeon).", "r²SCAN+rVV10 forces at displaced structures, for vibrations, in the DFT code (98 atoms): 4,939 s on 16 vCPUs (AMD EPYC).", "r²SCAN+rVV10 single point, 3 runs (98 atoms): 448 to 1,342 s each on 16 vCPUs (AMD EPYC, Intel Xeon).", "rev-vdW-DF2 relaxation, 2 runs (98 atoms): 436 to 1,257 s each on 16 vCPUs (AMD EPYC, Intel Xeon).", "rev-vdW-DF2 single point, 2 runs (98 atoms): 122 to 286 s each on 16 vCPUs (AMD EPYC).", "vdW-DF2 relaxation, 2 runs (98 atoms): 658 to 977 s each on 16 vCPUs (AMD EPYC, Intel Xeon).", "vdW-DF2 single point, 2 runs (98 atoms): 141 to 239 s each on 16 vCPUs (AMD EPYC, Intel Xeon).", "RPBE relaxation, 2 runs (98 atoms): 919 to 1,879 s each on 8 vCPUs (Intel Xeon).", "RPBE single point, 2 runs (98 atoms): 170 to 200 s each on 16 vCPUs (Intel Xeon)."]}